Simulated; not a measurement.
{"formula": "Mg5Se4S", "space_group": "Immm", "property": "vacancy", "of": {"defect": "S vacancy", "charge": 0}, "method": {"name": "r²SCAN supercell, relaxed in a fixed cell", "program": "dft", "known_error": "In 25 pure metals the vacancy's energy was 0.3 eV from the measured one on average and up to 1.1 eV off, and five vacancies other than O's in compounds with a gap were 0.2 to 1.1 eV too low; no alloy or metallic compound was checked, and of magnetic compounds only two oxides, whose O vacancies were 0.3 and 0.9 eV too high."}, "notes": ["It is in a supercell of 60 atoms that repeats every 11.5 Å.", "In the compound the chemical potential of S is at most its element's, and wherever it is lower, the vacancy costs less by as much.", "Only the neutral defect was calculated, though in a crystal with a gap a charged one may cost less.", "The remaining notes are on the crystal's structure and ground state.", "The gap in r²SCAN is typically 20 to 30% too narrow, by our tests."], "structure": {"cell": {"a": 3.83, "b": 5.422, "c": 19.167}, "sites": [["Mg", "2a", 0, 0, 0], ["Mg", "4i", 0, 0, 0.2016], ["Mg", "4i", 0, 0, 0.4055], ["Se", "4j", 0.5, 0, 0.0991], ["Se", "4j", 0.5, 0, 0.302], ["S", "2d", 0.5, 0, 0.5]], "relaxed_in": "r²SCAN", "starting_structure": "a calculated one from the Alexandria database"}, "values": {"formation_energy_with_its_atom_put_in_its_element_eV": 4.79, "the_same_with_no_atom_moved_eV": 4.82, "element_as": "orthorhombic S₈ (space group Fddd)", "change_of_net_moment_muB": 0.0}, "ground_state": {"method": "r²SCAN", "program": "dft", "energy_above_hull_meV_per_atom": 17, "magnetic_order": "none"}, "notes_on_the_results": {"notes": ["Relaxing moves the nearest atoms: 6 Mg by 0.05 Å inwards on average.", "The crystal's gap in r²SCAN is 2.50 eV, and the vacancy leaves 2.0 electrons in it, about 1.3 eV above the valence band.", "A learned potential (PET-OMat) gave DFT its first guess. It also pushed the atoms around this vacancy to look for other minima, and the lowest that it reached in that way led DFT to the same energy as another starting structure."]}, "run_times": {"this_property": ["The learned potential PET-OMat, relaxations of a supercell with a vacancy (59 atoms, 1 defect position): 33 s on 16 vCPUs (AMD EPYC).", "r²SCAN relaxation in a fixed cell, 3 runs (8 k-points): from 28 s (60 atoms, 4 steps) to 43 s (59 atoms, 8 steps) on 16 vCPUs (AMD EPYC), summing to 1.7 min.", "r²SCAN single point, 6 runs (59 atoms): from 19 s (8 k-points) to 45 s (8 k-points, spin-polarised) on 16 vCPUs (AMD EPYC), summing to 3.5 min.", "r²SCAN single point, 2 runs (10 atoms): 10 s (48 k-points) and 21 s (162 k-points) on 4 vCPUs (Intel Xeon).", "Together these used 93 vCPU-minutes.", "Its runs, timed or not, include those on the perfect crystal, but not any shared ones behind its element's energy."]}}